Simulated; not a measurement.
{"formula": "CuFeO", "space_group": "P4/nmm", "property": "orbital make-up of the electronic states", "method": {"name": "r²SCAN, with Löwdin's projections of the states", "program": "our DFT code", "known_error": "In our tests on 61 crystals, our DFT code and VASP agreed within 0.05 eV on a centre and 1 point on a share nine times in ten, but another choice of orbitals often changes a share by 10 to 60% of itself, and typically moves a centre by 0.1 eV, or by 0.3 for an early metal's d and 0.7 for a metal's p."}, "notes": ["Our DFT code projects the states on free atoms' orbitals, made orthogonal by Löwdin's method, and our own script averages over energy, so counts and shares are approximate.", "A shell's centre is the mean energy of the middle 80% of its filled states, over all its element's atoms, and its marks are the means around their 10% and 90% points. Its count includes its share of the bonds, so a formally empty shell has one too.", "What a shell has below the lowest energy that is counted, as in the 2s bands of N, O and F, is left out, so its count can be short.", "Energies are from the Fermi level, and states are counted down to −12 eV. A shell may have gaps between its marks, so its centre is a mean and needn't be a level. Weight in a distant band can pull a mark far out, and the centre too.", "Densities of states are of both spins, and are converged to about 5%, except beside narrow peaks and in dips. Those at the Fermi level are averaged over about 0.1 eV, so beside a steep edge they take in its tail.", "The rest of the states lies in shells that aren't named, such as most elements' outer s, or in no orbital, as between the atoms. Most metals' empty p shells aren't projected on, so their neighbours' counts and shares take in part of that weight.", "The remaining notes are on the crystal's structure and ground state.", "r²SCAN binds monovalent Cu in oxides too weakly against divalent Cu and the metal, by about 0.1 eV for each Cu atom in our test against measurement. So it makes Cu₂O unstable against CuO and Cu, though the real one is stable.", "Without a U, r²SCAN can turn an insulating oxide or halide with moments into a metal.", "r²SCAN can give a metal moments that are too large, or that the real one lacks, and can choose the wrong order.", "r²SCAN puts the magnetic metals Cr, Fe and Co too low in energy beside many of their compounds, so this crystal's energy above the hull may be too high."], "caution": "Some of these results are doubtful; see the notes after them.", "values": {"filled_shells": {"Cu 3d": {"electrons_per_atom": 9.7, "centre_eV": -3.04, "lower_mark_eV": -4.7, "upper_mark_eV": -1.8}, "Fe 3d": {"electrons_per_atom": 6.2, "centre_eV": -3.98, "lower_mark_eV": -6.8, "upper_mark_eV": -0.9}, "O 2p": {"electrons_per_atom": 5.2, "centre_eV": -5.63, "lower_mark_eV": -8.0, "upper_mark_eV": -2.0}}, "states_at_the_fermi_level_per_eV_per_atom": 0.099, "mean_states_per_eV_per_atom_in_ranges_from_the_fermi_level": {"−1.5 to 0 eV": 0.44, "−0.3 to 0 eV": 0.51, "0 to 0.3 eV": 0.056, "0 to 1.5 eV": 0.64}, "shares_at_the_fermi_level_percent": {"Fe 3d": 71, "Cu 3d": 9, "O 2p": 7, "the rest": 13}, "states_at_the_fermi_level_per_eV_per_atom_of_its_element": {"Cu 3d": 0.026, "Fe 3d": 0.21, "O 2p": 0.021}}, "structure": {"origin_choice": 2, "cell": {"a": 2.945, "c": 7.123}, "sites": [["Cu", "2c", 0.25, 0.25, 0.0833], ["Fe", "2c", 0.25, 0.25, 0.6811], ["O", "2c", 0.25, 0.25, 0.3734]], "relaxed_in": "r²SCAN", "starting_structure": "a calculated one from the Alexandria database"}, "ground_state": {"method": "r²SCAN", "program": "our DFT code", "energy_above_hull_meV_per_atom": 286, "magnetic_order": "antiferromagnetic"}, "notes_on_the_results": {"notes": ["Averaged over about 0.1 eV, the curve that gives the ranges' means has 0.260 at its own Fermi level, so the figures at the Fermi level depend much on how the states are smeared and sampled.", "Within 1.5 eV of the Fermi level the density of states, per eV and atom and averaged over about 0.1 eV, is highest (1.86) at +0.60 eV. It stays above half of that from +0.43 to +0.78 eV. Within 1.5 eV of the Fermi level it is lowest (0.050) at +0.15 eV.", "The remaining notes are on the crystal's structure and ground state.", "The crystal's relaxation began in space group Pmmn with 6 atoms in the primitive cell, and ended within 0.03 Å of the higher symmetry of space group P4/nmm."]}, "run_times": {"this_property": ["Our DFT code, r²SCAN single point with density of states (6 atoms, 720 k-points, 4,356-point k-mesh for the density of states, spin-polarised): 26 s on 16 vCPUs (AMD EPYC)."]}}